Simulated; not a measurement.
{"pair": "H–Ta", "atomic_numbers": [1, 73], "series": ["Short-range repulsion between H and another atom", "Short-range repulsion between Ta and another atom"], "about": "The energy of two neutral atoms as they're pushed together, over that of the separate atoms in the same method. It sets how an ion scatters and slows in plasma etching, sputtering and implantation. Each value is that of the lowest electronic state found with the nuclei at rest. A real collision can be too fast to stay in that state, and can eject electrons, and in a solid the neighbours change the last few eV.", "method": "All-electron calculations in PySCF, spin-unrestricted, with scalar relativity (spin-free X2C), Gaussian nuclei, density fitting and no spin–orbit coupling. The basis is Dyall's uncontracted all-electron triple-zeta one, to which we added even-tempered diffuse functions, and d and f functions in its gaps. It has no counterpoise correction. Of the functionals, r²SCAN is the main one, and only ωB97M-V has a term for dispersion.", "search": "At each distance r²SCAN searched the spins and the numbers of filled σ, π, δ and φ orbitals, in the like double-zeta basis, with real orbitals and the symmetry C2v. It moved one electron at a time, tried the neighbouring distances' configurations and orbitals, and tried opposite spins on the two atoms. The other methods ranked up to twelve of its configurations within 2 eV of its lowest, in that basis. Its own lowest few and each of theirs were then run in the triple-zeta basis, where each method gives its lowest. They all start from r²SCAN's orbitals, so they can miss a state that it puts higher or lacks, as where Hartree–Fock would part the two spins further, or slide into another of the same symmetry. No solution's stability was tested, so one may be a saddle point, and too high. For each free atom, up to eight within 2 eV were run in every method. A d-block atom was also run from every high-spin filling of its s and d orbitals, and of their hybrids. Under about 100 eV, Hartree–Fock then made a like search of its own for the pair, and gives the lower of its two results. MP2 and CCSD(T) weren't run on that search's states.", "correlated_methods": "CCSD(T) is unrestricted MP2 in the triple-zeta basis, plus the difference between CCSD(T) and MP2 in the double-zeta one, without its highest empty orbitals. For the pair it's the lowest over the configurations that are lowest in r²SCAN, ωB97M-V or MP2. A run with an amplitude over 0.6 has broken down, and isn't counted, for the pair or for an atom. CCSD(T) also needs the same Hartree–Fock determinant in both bases. So under 100 eV it isn't given where a jump in the difference between their MP2 correlation energies suggests otherwise, as at about 0.2% of points. MP2 and CCSD(T) correlate the outer 28 of the 74 electrons, and are given only at distances where a gap still lies between those and the rest. In MP2 tests of four heavy pairs that freeze shallow shells, that raised the repulsion by up to 4% at 20 to 110 eV, and by up to 16% at a few eV.", "formulas": "ZBL, Kr–C and Molière aren't calculations of this pair. They're the general screened Coulomb formulas that simulators of sputtering and implantation use, with the last two on Firsov's screening length, as in SDTrimSP's manual (Mutzke et al., report IPP 2019-02).", "numerical_checks": "A sample of 89 pairs was searched again, about twice as widely. Atoms with open d shells are the hardest to search, and there is one such atom in 39 of those pairs, and two in 14. Of the sample's 1845 distances, the second search was over 0.05 eV lower at 5 (at worst by 0.08 eV, for Mg–La at 2.2 Å, or 4% of its energy of 2.11 eV), and the first at 4 (at worst by 0.12 eV, for Br–Zr at 2 Å, or 7.1% of its energy of -1.67 eV). At 24 test geometries of 12 pairs, a much finer grid, exact integrals on the same density, and dropping fewer nearly dependent functions each moved r²SCAN's repulsion by at most 0.004 eV, and at most 0.7%.", "lab_check": "This sort of pair hasn't been checked against measurements, which we have only for pairs of noble gases. Pairs of noble gases missed our check against 26 curves of 14 pairs, which were fitted to the scattering of fast beams between 1954 and 1974, and mostly come from one review (Leonas, Sov. Phys. Usp. 15, 266 (1973)). At the middles of those curves, from 0.4 to 78 eV, r²SCAN's closest approach is off by a mean 5.4% (the mark was 5%, the signed mean is +3.7% and the worst 13%), CCSD(T)'s by 5.4% and the ZBL formula's by 9.7%. In its changes between pairs, of a mean 0.61 Å, r²SCAN is off by 21% (the mark was a third), with the right sign in 219 of the 222 over 0.1 Å.", "doubts": ["All the methods lack spin–orbit coupling, which is strong in Ta. In rough tests of six pairs with W, Pt, Pb or Bi (smeared r²SCAN without spin, in the double-zeta basis), it raised the repulsion by 8 to 48% at 2 to 5 eV, and moved it by up to 5% near 35 eV, and by at most 0.6% over 200 eV. So the last few eV are probably too low, and the free atom's spin needn't be the real one's."], "free_atoms_in_r²SCAN": {"H": {"spin": 1, "highest_filled_level_eV": -8.03}, "Ta": {"spin": 3, "highest_filled_level_eV": -4.72}}, "energies_eV": [{"distance_Å": 0.07, "r²SCAN": 7999.0, "LDA": 7999.2, "PBE0": 7998.7, "ωB97M-V": 7999.5, "Hartree–Fock": 7998.0, "MP2": 7998.3, "CCSD(T)": 7998.5, "ZBL": 8778.0, "Kr–C": 8402.4, "Molière": 8008.8}, {"distance_Å": 0.1, "r²SCAN": 4560.4, "LDA": 4560.5, "PBE0": 4560.1, "ωB97M-V": 4560.9, "Hartree–Fock": 4559.2, "MP2": 4559.7, "CCSD(T)": 4559.8, "ZBL": 5108.5, "Kr–C": 4797.4, "Molière": 4587.6}, {"distance_Å": 0.125, "r²SCAN": 3128.2, "LDA": 3128.1, "PBE0": 3127.8, "ωB97M-V": 3128.6, "Hartree–Fock": 3126.9, "MP2": 3127.4, "CCSD(T)": 3127.5, "ZBL": 3545.1, "Kr–C": 3287.2, "Molière": 3149.0}, {"distance_Å": 0.15, "r²SCAN": 2247.4, "LDA": 2247.3, "PBE0": 2247.1, "ωB97M-V": 2247.8, "Hartree–Fock": 2246.1, "MP2": 2246.5, "CCSD(T)": 2246.6, "ZBL": 2582.4, "Kr–C": 2371.6, "Molière": 2276.4}, {"distance_Å": 0.2, "r²SCAN": 1254.0, "LDA": 1254.5, "PBE0": 1253.9, "ωB97M-V": 1254.5, "Hartree–Fock": 1252.6, "MP2": 1252.9, "CCSD(T)": 1252.9, "ZBL": 1505.0, "Kr–C": 1365.6, "Molière": 1322.3}, {"distance_Å": 0.25, "r²SCAN": 758.3, "LDA": 759.0, "PBE0": 758.4, "ωB97M-V": 758.9, "Hartree–Fock": 757.1, "MP2": 757.2, "CCSD(T)": 757.2, "ZBL": 951.4, "Kr–C": 857.9, "Molière": 845.8}, {"distance_Å": 0.3, "r²SCAN": 492.1, "LDA": 492.6, "PBE0": 492.3, "ωB97M-V": 492.7, "Hartree–Fock": 491.3, "MP2": 491.1, "CCSD(T)": 491.1, "ZBL": 635.0, "Kr–C": 570.1, "Molière": 577.4}, {"distance_Å": 0.35, "r²SCAN": 337.0, "LDA": 337.1, "PBE0": 337.2, "ωB97M-V": 337.5, "Hartree–Fock": 336.7, "MP2": 336.1, "CCSD(T)": 336.1, "ZBL": 441.1, "Kr–C": 394.2, "Molière": 412.7}, {"distance_Å": 0.4, "r²SCAN": 239.1, "LDA": 239.0, "PBE0": 239.3, "ωB97M-V": 239.5, "Hartree–Fock": 239.3, "MP2": 238.2, "CCSD(T)": 238.4, "ZBL": 316.0, "Kr–C": 280.9, "Molière": 304.9}, {"distance_Å": 0.45, "r²SCAN": 173.6, "LDA": 173.3, "PBE0": 173.7, "ωB97M-V": 173.9, "Hartree–Fock": 174.1, "MP2": 172.7, "CCSD(T)": 173.0, "ZBL": 232.2, "Kr–C": 205.0, "Molière": 230.8}, {"distance_Å": 0.5, "r²SCAN": 128.0, "LDA": 127.7, "PBE0": 128.2, "ωB97M-V": 128.4, "Hartree–Fock": 129.0, "MP2": 127.3, "CCSD(T)": 127.6, "ZBL": 174.1, "Kr–C": 152.5, "Molière": 177.9}, {"distance_Å": 0.6, "r²SCAN": 72.14, "LDA": 71.34, "PBE0": 72.09, "ωB97M-V": 72.03, "Hartree–Fock": 73.64, "MP2": 71.24, "CCSD(T)": 71.4, "ZBL": 103.0, "Kr–C": 88.58, "Molière": 109.8}, {"distance_Å": 0.7, "r²SCAN": 41.98, "LDA": 41.17, "PBE0": 41.93, "ωB97M-V": 41.87, "Hartree–Fock": 43.59, "MP2": 41.21, "CCSD(T)": 41.4, "ZBL": 64.08, "Kr–C": 54.09, "Molière": 70.21}, {"distance_Å": 0.8, "r²SCAN": 24.92, "LDA": 24.09, "PBE0": 24.85, "ωB97M-V": 24.81, "Hartree–Fock": 26.56, "MP2": 24.26, "CCSD(T)": 24.46, "ZBL": 41.43, "Kr–C": 34.32, "Molière": 45.95}, {"distance_Å": 0.9, "r²SCAN": 14.73, "LDA": 13.89, "PBE0": 14.65, "ωB97M-V": 14.64, "Hartree–Fock": 16.39, "MP2": 14.18, "CCSD(T)": 14.36, "ZBL": 27.59, "Kr–C": 22.43, "Molière": 30.6}, {"distance_Å": 1.0, "r²SCAN": 8.262, "LDA": 7.533, "PBE0": 8.29, "ωB97M-V": 8.29, "Hartree–Fock": 9.938, "MP2": 7.93, "CCSD(T)": 8.07, "ZBL": 18.81, "Kr–C": 15.0, "Molière": 20.63}, {"distance_Å": 1.1, "r²SCAN": 4.063, "LDA": 3.461, "PBE0": 4.201, "ωB97M-V": 4.205, "Hartree–Fock": 5.639, "MP2": 3.947, "CCSD(T)": 4.028, "ZBL": 13.07, "Kr–C": 10.22, "Molière": 14.06}, {"distance_Å": 1.2, "r²SCAN": 1.301, "LDA": 0.831, "PBE0": 1.548, "ωB97M-V": 1.55, "Hartree–Fock": 2.744, "MP2": 1.393, "CCSD(T)": 1.403, "ZBL": 9.235, "Kr–C": 7.063, "Molière": 9.662}, {"distance_Å": 1.3, "r²SCAN": -0.504, "LDA": -0.845, "PBE0": -0.249, "ωB97M-V": -0.158, "Hartree–Fock": 0.794, "MP2": -0.219, "CCSD(T)": -0.286, "ZBL": 6.621, "Kr–C": 4.937, "Molière": 6.686}, {"distance_Å": 1.4, "r²SCAN": -1.654, "LDA": -1.876, "PBE0": -1.416, "ωB97M-V": -1.29, "Hartree–Fock": -0.498, "MP2": -1.215, "CCSD(T)": -1.358, "ZBL": 4.809, "Kr–C": 3.482, "Molière": 4.654}], "closest_approach": {"about": "The turning point of a head-on collision with that energy in the centre-of-mass frame, by interpolating each method's energies.", "values": [{"energy_eV": 1, "distance_Å": {"r²SCAN": 1.214, "LDA": 1.192, "PBE0": 1.226, "ωB97M-V": 1.228, "Hartree–Fock": 1.288, "MP2": 1.22, "CCSD(T)": 1.22, "ZBL": 1.952, "Kr–C": 1.773, "Molière": 1.839}, "formulas'_errors_in_%_of_r²SCAN's_distance": {"ZBL": 60.8, "Kr–C": 46.1, "Molière": 51.5}, "of_the_methods_but_Hartree–Fock": {"spread_in_%_of_r²SCAN's_distance": 2.9, "against_ZBL": "all stop the atoms closer together"}}, {"energy_eV": 3, "distance_Å": {"r²SCAN": 1.134, "LDA": 1.115, "PBE0": 1.14, "ωB97M-V": 1.14, "Hartree–Fock": 1.19, "MP2": 1.132, "CCSD(T)": 1.134, "ZBL": 1.555, "Kr–C": 1.443, "Molière": 1.523}, "formulas'_errors_in_%_of_r²SCAN's_distance": {"ZBL": 37.2, "Kr–C": 27.3, "Molière": 34.4}, "of_the_methods_but_Hartree–Fock": {"spread_in_%_of_r²SCAN's_distance": 2.3, "against_ZBL": "all stop the atoms closer together"}}, {"energy_eV": 10, "distance_Å": {"r²SCAN": 0.969, "LDA": 0.956, "PBE0": 0.968, "ωB97M-V": 0.968, "Hartree–Fock": 0.999, "MP2": 0.962, "CCSD(T)": 0.964, "ZBL": 1.177, "Kr–C": 1.106, "Molière": 1.191}, "formulas'_errors_in_%_of_r²SCAN's_distance": {"ZBL": 21.5, "Kr–C": 14.2, "Molière": 22.9}, "of_the_methods_but_Hartree–Fock": {"spread_in_%_of_r²SCAN's_distance": 1.3, "against_ZBL": "all stop the atoms closer together"}}, {"energy_eV": 30, "distance_Å": {"r²SCAN": 0.764, "LDA": 0.759, "PBE0": 0.764, "ωB97M-V": 0.764, "Hartree–Fock": 0.775, "MP2": 0.76, "CCSD(T)": 0.761, "ZBL": 0.879, "Kr–C": 0.831, "Molière": 0.905}, "formulas'_errors_in_%_of_r²SCAN's_distance": {"ZBL": 15.0, "Kr–C": 8.7, "Molière": 18.4}, "of_the_methods_but_Hartree–Fock": {"spread_in_%_of_r²SCAN's_distance": 0.7, "against_ZBL": "all stop the atoms closer together"}}, {"energy_eV": 100, "distance_Å": {"r²SCAN": 0.542, "LDA": 0.541, "PBE0": 0.542, "ωB97M-V": 0.542, "Hartree–Fock": 0.544, "MP2": 0.541, "CCSD(T)": 0.541, "ZBL": 0.606, "Kr–C": 0.577, "Molière": 0.62}, "formulas'_errors_in_%_of_r²SCAN's_distance": {"ZBL": 11.8, "Kr–C": 6.4, "Molière": 14.5}, "of_the_methods_but_Hartree–Fock": {"spread_in_%_of_r²SCAN's_distance": 0.3, "against_ZBL": "all stop the atoms closer together"}}, {"energy_eV": 300, "distance_Å": {"r²SCAN": 0.3665, "LDA": 0.3665, "PBE0": 0.3666, "ωB97M-V": 0.3667, "Hartree–Fock": 0.3664, "MP2": 0.366, "CCSD(T)": 0.3661, "ZBL": 0.4082, "Kr–C": 0.39, "Molière": 0.4028}, "formulas'_errors_in_%_of_r²SCAN's_distance": {"ZBL": 11.4, "Kr–C": 6.4, "Molière": 9.9}, "of_the_methods_but_Hartree–Fock": {"spread_in_%_of_r²SCAN's_distance": 0.2, "against_ZBL": "all stop the atoms closer together"}}, {"energy_eV": 1000, "distance_Å": {"r²SCAN": 0.2216, "LDA": 0.2217, "PBE0": 0.2216, "ωB97M-V": 0.2217, "Hartree–Fock": 0.2215, "MP2": 0.2215, "CCSD(T)": 0.2215, "ZBL": 0.2442, "Kr–C": 0.2327, "Molière": 0.2302}, "formulas'_errors_in_%_of_r²SCAN's_distance": {"ZBL": 10.2, "Kr–C": 5.0, "Molière": 3.9}, "of_the_methods_but_Hartree–Fock": {"spread_in_%_of_r²SCAN's_distance": 0.1, "against_ZBL": "all stop the atoms closer together"}}, {"energy_eV": 3000, "distance_Å": {"r²SCAN": 0.128, "LDA": 0.128, "PBE0": 0.128, "ωB97M-V": 0.128, "Hartree–Fock": 0.128, "MP2": 0.128, "CCSD(T)": 0.128, "ZBL": 0.1378, "Kr–C": 0.1317, "Molière": 0.1285}, "formulas'_errors_in_%_of_r²SCAN's_distance": {"ZBL": 7.6, "Kr–C": 2.9, "Molière": 0.4}, "of_the_methods_but_Hartree–Fock": {"spread_in_%_of_r²SCAN's_distance": 0.0, "against_ZBL": "all stop the atoms closer together"}}]}, "momentum_transfer_cross_section": {"about": "The classical scattering integral of 1 − cos θ over the impact area, at that energy in the centre-of-mass frame, by our own quadrature. A calculated curve counts only where it's positive, so the pair's attraction is left out. The nuclear stopping is the energy that the moving atom loses to one at rest, integrated over the impact area, and so is that area times half its loss in a head-on collision. It's for the elements' mean masses, and leaves out electronic stopping.", "values": [{"energy_eV": 100, "area_Å²": {"r²SCAN": 1.18, "LDA": 1.17, "PBE0": 1.18, "ωB97M-V": 1.18, "Hartree–Fock": 1.2, "MP2": 1.17, "CCSD(T)": 1.17, "ZBL": 1.48, "Kr–C": 1.34, "Molière": 1.57}, "formulas'_errors_in_%_of_r²SCAN's_area": {"ZBL": 25.4, "Kr–C": 13.1, "Molière": 33.4}, "nuclear_stopping": {"H on Ta": {"energy_in_the_laboratory_eV": 101, "eV_Å²": {"r²SCAN": 1.31, "ZBL": 1.64}}, "Ta on H": {"energy_in_the_laboratory_eV": 18051, "eV_Å²": {"r²SCAN": 235.0, "ZBL": 295.0}}}}, {"energy_eV": 300, "area_Å²": {"r²SCAN": 0.575, "LDA": 0.574, "PBE0": 0.575, "ωB97M-V": 0.575, "Hartree–Fock": 0.576, "MP2": 0.573, "CCSD(T)": 0.573, "ZBL": 0.707, "Kr–C": 0.644, "Molière": 0.719}, "formulas'_errors_in_%_of_r²SCAN's_area": {"ZBL": 23.1, "Kr–C": 12.1, "Molière": 25.1}, "nuclear_stopping": {"H on Ta": {"energy_in_the_laboratory_eV": 302, "eV_Å²": {"r²SCAN": 1.91, "ZBL": 2.35}}, "Ta on H": {"energy_in_the_laboratory_eV": 54154, "eV_Å²": {"r²SCAN": 343.0, "ZBL": 422.0}}}}, {"energy_eV": 1000, "area_Å²": {"r²SCAN": 0.223, "LDA": 0.223, "PBE0": 0.223, "ωB97M-V": 0.223, "Hartree–Fock": 0.223, "MP2": 0.223, "CCSD(T)": 0.223, "ZBL": 0.275, "Kr–C": 0.25, "Molière": 0.255}, "formulas'_errors_in_%_of_r²SCAN's_area": {"ZBL": 23.1, "Kr–C": 12.1, "Molière": 14.3}, "nuclear_stopping": {"H on Ta": {"energy_in_the_laboratory_eV": 1006, "eV_Å²": {"r²SCAN": 2.47, "ZBL": 3.04}}, "Ta on H": {"energy_in_the_laboratory_eV": 180512, "eV_Å²": {"r²SCAN": 444.0, "ZBL": 546.0}}}}, {"energy_eV": 3000, "area_Å²": {"r²SCAN": 0.0827, "LDA": 0.0827, "PBE0": 0.0827, "ωB97M-V": 0.0827, "Hartree–Fock": 0.0826, "MP2": 0.0826, "CCSD(T)": 0.0826, "ZBL": 0.098, "Kr–C": 0.0891, "Molière": 0.0864}, "formulas'_errors_in_%_of_r²SCAN's_area": {"ZBL": 18.5, "Kr–C": 7.8, "Molière": 4.4}, "nuclear_stopping": {"H on Ta": {"energy_in_the_laboratory_eV": 3017, "eV_Å²": {"r²SCAN": 2.75, "ZBL": 3.26}}, "Ta on H": {"energy_in_the_laboratory_eV": 541535, "eV_Å²": {"r²SCAN": 493.0, "ZBL": 585.0}}}}]}, "electronic_states": {"about": "In r²SCAN. The screening is the energy as a share of the bare nuclei's repulsion. The spin is the excess of electrons with one spin over those with the other, or 2S. Where S² is well over S(S + 1), the determinant mixes several spin states, and its spin needn't be the true ground state's. Other methods' spins are given where their lowest configuration's differs. A dipole is positive if the second atom's end is. The next configuration's energy is over the lowest's, and is given only where one that was run lies within 1 eV. It has to differ in its numbers of σ, π, δ or φ electrons, or of doubly filled orbitals.", "values": [{"distance_Å": 0.07, "screening": 0.533, "electrons": "26 σ, 30 π, 14 δ, 4 φ", "spin": 6, "S²": 12.0, "highest_filled_level_eV": -4.19, "dipole_D": -0.18, "next_configuration_eV": 0.86, "starts_tried": 16}, {"distance_Å": 0.1, "screening": 0.434, "electrons": "26 σ, 30 π, 14 δ, 4 φ", "spin": 6, "S²": 12.0, "highest_filled_level_eV": -4.18, "dipole_D": -0.17, "next_configuration_eV": 0.84, "starts_tried": 17}, {"distance_Å": 0.125, "screening": 0.372, "electrons": "26 σ, 30 π, 14 δ, 4 φ", "spin": 6, "S²": 12.0, "highest_filled_level_eV": -4.16, "dipole_D": -0.17, "next_configuration_eV": 0.78, "starts_tried": 17}, {"distance_Å": 0.15, "screening": 0.321, "electrons": "26 σ, 30 π, 14 δ, 4 φ", "spin": 6, "S²": 12.0, "highest_filled_level_eV": -4.12, "dipole_D": -0.17, "spin_in_other_methods": {"ωB97M-V": 4, "CCSD(T)": 4}, "next_configuration_eV": 0.7, "starts_tried": 17}, {"distance_Å": 0.2, "screening": 0.239, "electrons": "26 σ, 30 π, 14 δ, 4 φ", "spin": 6, "S²": 12.0, "highest_filled_level_eV": -4.05, "dipole_D": -0.18, "spin_in_other_methods": {"ωB97M-V": 4, "CCSD(T)": 4}, "next_configuration_eV": 0.56, "starts_tried": 17}, {"distance_Å": 0.25, "screening": 0.18, "electrons": "26 σ, 30 π, 14 δ, 4 φ", "spin": 6, "S²": 12.0, "highest_filled_level_eV": -4.0, "dipole_D": -0.15, "spin_in_other_methods": {"ωB97M-V": 4, "CCSD(T)": 4}, "next_configuration_eV": 0.52, "starts_tried": 17}, {"distance_Å": 0.3, "screening": 0.14, "electrons": "26 σ, 30 π, 14 δ, 4 φ", "spin": 6, "S²": 12.0, "highest_filled_level_eV": -3.94, "dipole_D": -0.11, "spin_in_other_methods": {"ωB97M-V": 4, "CCSD(T)": 4}, "next_configuration_eV": 0.45, "starts_tried": 18}, {"distance_Å": 0.35, "screening": 0.112, "electrons": "26 σ, 30 π, 14 δ, 4 φ", "spin": 6, "S²": 12.0, "highest_filled_level_eV": -3.85, "dipole_D": -0.07, "spin_in_other_methods": {"LDA": 4, "ωB97M-V": 4, "MP2": 4, "CCSD(T)": 4}, "next_configuration_eV": 0.32, "starts_tried": 23}, {"distance_Å": 0.4, "screening": 0.091, "electrons": "26 σ, 30 π, 14 δ, 4 φ", "spin": 6, "S²": 12.0, "highest_filled_level_eV": -3.75, "dipole_D": -0.03, "spin_in_other_methods": {"LDA": 4, "PBE0": 4, "ωB97M-V": 4, "MP2": 4, "CCSD(T)": 4}, "next_configuration_eV": 0.11, "starts_tried": 24}, {"distance_Å": 0.45, "screening": 0.0743, "electrons": "27 σ, 30 π, 13 δ, 4 φ", "spin": 4, "S²": 6.02, "highest_filled_level_eV": -4.59, "dipole_D": 0.38, "spin_in_other_methods": {"Hartree–Fock": 6}, "next_configuration_eV": 0.08, "starts_tried": 22}, {"distance_Å": 0.5, "screening": 0.0609, "electrons": "27 σ, 30 π, 13 δ, 4 φ", "spin": 4, "S²": 6.01, "highest_filled_level_eV": -4.23, "dipole_D": 0.37, "spin_in_other_methods": {"ωB97M-V": 2, "Hartree–Fock": 6, "CCSD(T)": 2}, "next_configuration_eV": 0.3, "starts_tried": 23}, {"distance_Å": 0.6, "screening": 0.0412, "electrons": "28 σ, 30 π, 12 δ, 4 φ", "spin": 2, "S²": 2.01, "highest_filled_level_eV": -4.85, "dipole_D": 0.32, "spin_in_other_methods": {"Hartree–Fock": 4}, "next_configuration_eV": 0.02, "starts_tried": 21}, {"distance_Å": 0.7, "screening": 0.028, "electrons": "28 σ, 30 π, 12 δ, 4 φ", "spin": 2, "S²": 2.01, "highest_filled_level_eV": -5.0, "dipole_D": 0.51, "next_configuration_eV": 0.1, "starts_tried": 24}, {"distance_Å": 0.8, "screening": 0.019, "electrons": "28 σ, 30 π, 12 δ, 4 φ", "spin": 2, "S²": 2.01, "highest_filled_level_eV": -4.87, "dipole_D": 0.67, "next_configuration_eV": 0.09, "starts_tried": 24}, {"distance_Å": 0.9, "screening": 0.0126, "electrons": "27 σ, 30 π, 13 δ, 4 φ", "spin": 4, "S²": 6.0, "highest_filled_level_eV": -3.72, "dipole_D": 0.78, "spin_in_other_methods": {"LDA": 2, "PBE0": 2, "ωB97M-V": 2, "Hartree–Fock": 2, "MP2": 2, "CCSD(T)": 2}, "next_configuration_eV": 0.0, "starts_tried": 23}, {"distance_Å": 1.0, "screening": 0.00786, "electrons": "27 σ, 30 π, 13 δ, 4 φ", "spin": 4, "S²": 6.0, "highest_filled_level_eV": -3.67, "dipole_D": 0.91, "spin_in_other_methods": {"LDA": 2, "PBE0": 2, "ωB97M-V": 2, "MP2": 2, "CCSD(T)": 2}, "next_configuration_eV": 0.04, "starts_tried": 22}, {"distance_Å": 1.1, "screening": 0.00425, "electrons": "27 σ, 30 π, 13 δ, 4 φ", "spin": 4, "S²": 6.01, "highest_filled_level_eV": -3.66, "dipole_D": 1.0, "spin_in_other_methods": {"LDA": 2, "PBE0": 2, "ωB97M-V": 2, "MP2": 2, "CCSD(T)": 2}, "next_configuration_eV": 0.05, "starts_tried": 22}, {"distance_Å": 1.2, "screening": 0.00149, "electrons": "27 σ, 30 π, 13 δ, 4 φ", "spin": 4, "S²": 6.01, "highest_filled_level_eV": -3.68, "dipole_D": 1.07, "spin_in_other_methods": {"LDA": 2, "PBE0": 2, "ωB97M-V": 2, "MP2": 2, "CCSD(T)": 2}, "next_configuration_eV": 0.05, "starts_tried": 22}, {"distance_Å": 1.3, "screening": -0.000624, "electrons": "27 σ, 30 π, 13 δ, 4 φ", "spin": 4, "S²": 6.01, "highest_filled_level_eV": -3.72, "dipole_D": 1.14, "spin_in_other_methods": {"LDA": 2, "ωB97M-V": 2, "MP2": 2, "CCSD(T)": 2}, "next_configuration_eV": 0.28, "starts_tried": 20}, {"distance_Å": 1.4, "screening": -0.0022, "electrons": "27 σ, 30 π, 13 δ, 4 φ", "spin": 4, "S²": 6.01, "highest_filled_level_eV": -3.78, "dipole_D": 1.23, "spin_in_other_methods": {"LDA": 2, "ωB97M-V": 2, "MP2": 2, "CCSD(T)": 2}, "next_configuration_eV": 0.22, "starts_tried": 20}]}, "convergence_with_the_basis": [{"distance_Å": 0.125, "r²SCAN_eV": {"double_zeta": 3129.9, "triple_zeta": 3128.2, "quadruple_zeta": 3127.8}, "triple_over_quadruple_in_%": 0.0}, {"distance_Å": 0.35, "r²SCAN_eV": {"double_zeta": 337.8, "triple_zeta": 337.0, "quadruple_zeta": 336.8}, "triple_over_quadruple_in_%": 0.0}, {"distance_Å": 0.8, "r²SCAN_eV": {"double_zeta": 25.12, "triple_zeta": 24.92, "quadruple_zeta": 24.81}, "triple_over_quadruple_in_%": 0.4}, {"distance_Å": 1.1, "r²SCAN_eV": {"double_zeta": 4.172, "triple_zeta": 4.063, "quadruple_zeta": 4.042}, "triple_over_quadruple_in_%": 0.5}], "against_VASP": {"about": "How close VASP's PAW files can come. These are other runs than those above: r²SCAN without spin and with Fermi smearing of 0.3 eV, for the pair and its atoms, so that both codes treat spin and occupations alike. The values are free energies. VASP had its PBE-made files, a cubic box of 11 Å and the stated cutoff. Its error is against PySCF with all electrons, and includes those of its frozen cores, its overlapping spheres, its cutoff and its box, and that of PySCF's basis. The box's reached 3.5% in tests with Cs, at 3 eV. VASP's error is given as a percentage only where the all-electron repulsion is over 3 eV. A null is a run that didn't converge or finish, as VASP's may not where its spheres overlap far.", "values": [{"distance_Å": 0.45, "all_electrons_eV": 172.9, "VASP_eV": {"H and Ta at 400 eV": 82.71, "H and Ta_pv at 400 eV": 144.7, "H_h_GW and Ta_sv_GW at 900 eV": 140.7}, "error_in_%": {"H and Ta at 400 eV": -52.2, "H and Ta_pv at 400 eV": -16.3, "H_h_GW and Ta_sv_GW at 900 eV": -18.6}}, {"distance_Å": 0.5, "all_electrons_eV": 127.0, "VASP_eV": {"H and Ta at 400 eV": 67.11, "H and Ta_pv at 400 eV": 113.8, "H_h_GW and Ta_sv_GW at 900 eV": 108.9}, "error_in_%": {"H and Ta at 400 eV": -47.2, "H and Ta_pv at 400 eV": -10.4, "H_h_GW and Ta_sv_GW at 900 eV": -14.2}}, {"distance_Å": 0.6, "all_electrons_eV": 70.71, "VASP_eV": {"H and Ta at 400 eV": 44.3, "H and Ta_pv at 400 eV": 70.63, "H_h_GW and Ta_sv_GW at 900 eV": 65.57}, "error_in_%": {"H and Ta at 400 eV": -37.3, "H and Ta_pv at 400 eV": -0.1, "H_h_GW and Ta_sv_GW at 900 eV": -7.3}}, {"distance_Å": 0.7, "all_electrons_eV": 40.58, "VASP_eV": {"H and Ta at 400 eV": 28.99, "H and Ta_pv at 400 eV": 43.4, "H_h_GW and Ta_sv_GW at 900 eV": 39.42}, "error_in_%": {"H and Ta at 400 eV": -28.6, "H and Ta_pv at 400 eV": 6.9, "H_h_GW and Ta_sv_GW at 900 eV": -2.9}}, {"distance_Å": 0.8, "all_electrons_eV": 23.51, "VASP_eV": {"H and Ta at 400 eV": 18.48, "H and Ta_pv at 400 eV": 25.98, "H_h_GW and Ta_sv_GW at 900 eV": 23.37}, "error_in_%": {"H and Ta at 400 eV": -21.4, "H and Ta_pv at 400 eV": 10.5, "H_h_GW and Ta_sv_GW at 900 eV": -0.6}}, {"distance_Å": 0.9, "all_electrons_eV": 13.28, "VASP_eV": {"H and Ta at 400 eV": 11.14, "H and Ta_pv at 400 eV": 14.79, "H_h_GW and Ta_sv_GW at 900 eV": 13.32}, "error_in_%": {"H and Ta at 400 eV": -16.1, "H and Ta_pv at 400 eV": 11.4, "H_h_GW and Ta_sv_GW at 900 eV": 0.3}}, {"distance_Å": 1.0, "all_electrons_eV": 6.862, "VASP_eV": {"H and Ta at 400 eV": 5.949, "H and Ta_pv at 400 eV": 7.601, "H_h_GW and Ta_sv_GW at 900 eV": 6.902}, "error_in_%": {"H and Ta at 400 eV": -13.3, "H and Ta_pv at 400 eV": 10.8, "H_h_GW and Ta_sv_GW at 900 eV": 0.6}}, {"distance_Å": 1.1, "all_electrons_eV": 2.712, "VASP_eV": {"H and Ta at 400 eV": 2.313, "H and Ta_pv at 400 eV": 3.014, "H_h_GW and Ta_sv_GW at 900 eV": 2.736}}, {"distance_Å": 1.2, "all_electrons_eV": -0.005, "VASP_eV": {"H and Ta at 400 eV": -0.179, "H and Ta_pv at 400 eV": 0.107, "H_h_GW and Ta_sv_GW at 900 eV": 0.014}}, {"distance_Å": 1.3, "all_electrons_eV": -1.768, "VASP_eV": {"H and Ta at 400 eV": -1.834, "H and Ta_pv at 400 eV": -1.718, "H_h_GW and Ta_sv_GW at 900 eV": -1.75}}, {"distance_Å": 1.4, "all_electrons_eV": -2.875, "VASP_eV": {"H and Ta at 400 eV": -2.889, "H and Ta_pv at 400 eV": -2.842, "H_h_GW and Ta_sv_GW at 900 eV": -2.86}}, {"distance_Å": 1.5, "all_electrons_eV": -3.528, "VASP_eV": {"H and Ta at 400 eV": -3.518, "H and Ta_pv at 400 eV": -3.5, "H_h_GW and Ta_sv_GW at 900 eV": -3.514}}, {"distance_Å": 1.6, "all_electrons_eV": -3.865, "VASP_eV": {"H and Ta at 400 eV": -3.844, "H and Ta_pv at 400 eV": -3.84, "H_h_GW and Ta_sv_GW at 900 eV": -3.85}}]}, "run_times": ["a free atom's levels in PySCF, in r²SCAN and then Hartree–Fock, to choose its frozen core, 2 runs (1 atoms): 2 to 37 s each on 16 vCPUs (AMD EPYC).", "all-electron runs of a free atom in PySCF: a search of its configurations in r²SCAN, and then LDA, PBE0, ωB97M-V, Hartree–Fock, MP2 and CCSD(T), 2 runs (1 atoms): 9 to 904 s each on 16 vCPUs (AMD EPYC).", "all-electron runs of the pair at each distance in PySCF: a search of its configurations in r²SCAN, and then LDA, PBE0, ωB97M-V, Hartree–Fock, MP2 and CCSD(T) (2 atoms): 2,721 s on 32 vCPUs (AMD EPYC).", "a search of the pair's configurations, in all-electron Hartree–Fock in PySCF (2 atoms): 1,167 s on 16 vCPUs (AMD EPYC).", "all-electron runs of a free atom in PySCF, from each high-spin filling of its s and d orbitals: r²SCAN, LDA, PBE0, ωB97M-V, Hartree–Fock, MP2 and CCSD(T) (1 atoms): 294 s on 16 vCPUs (AMD EPYC).", "all-electron r²SCAN single points without spin in PySCF, of the pair and its atoms (2 atoms): 65 s on 16 vCPUs (AMD EPYC)."]}